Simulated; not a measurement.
{"material": "amorphous SiO₂/largely crystalline HfO₂ with an oxide layer of 75% Ho and 25% U", "family": "dipole layers between amorphous silica and largely crystalline hafnia", "design": {"dopant": "U", "codopant": "Ho", "share": 75}, "added_cations_1e14_per_cm2": {"Ho": 5.44, "U": 1.81}, "method": "Learned potentials made this structure. NEP89 quenched the two films, and PET-MAD relaxed them, and then, with every mass set to 25 u, melted the middle of the stack at 5000 K, held it at 3200 K for 4.5 ps, cooled it to 1400 K in 9 ps and then to 100 K, and relaxed it. r²SCAN in our DFT code at 500 eV (PAW, Γ point, dipole correction) then relaxed it for up to 12 steps, towards 0.12 eV/Å. Atoms tagged 0 stayed where the potentials put them, and those tagged 2 moved as one body. The undoped stacks' and crystalline oxides' values were calculated beforehand in our DFT code, with the same PAW files. A threshold shift is the vacuum step of a blank, which is the same stack with a layer of HfO₂, less this stack's. The learned potential is poor for open 4f shells, so it melted Y in place of Ho, and only the DFT relaxation tells the two apart. There Ho is trivalent, with its 4f electrons held in the core, so their levels are left out of the gap.", "check_against_measurements": "This method missed its check: for six elements, differences between mean shifts were 0.32 V off, where 0.25 was allowed and predicting no change gives 0.44. That supports a large change's direction, and not its size. The other quantities are unchecked. No measured shift was compared for Ho. No measured shift was compared for U.", "limits": "There is no silicon channel, gate metal or fixed charge, and the layer was put at the interface by hand. The potentials have no explicit long-range electrostatics. PET-MAD's energies favour large dipoles more than r²SCAN's do, so it probably exaggerates differences between layers. The slab's free faces can set its gap. The melt's height is fixed by an assumed volume for each oxide, which the added thickness mostly repeats.", "note": "This is one small glass. Its step scatters from glass to glass by 0.6 to 1.2 V, depending on the layer, so only the mean of many is a prediction. A state's shares are as our DFT code divides it among the atoms, and another division would give other shares.", "caution": "Some of these results are doubtful; see the notes after them.", "zero_of_the_shifts": "The blank only adds HfO₂ to HfO₂, which should shift nothing, yet its vacuum step lies 0.26 ± 0.05 V from that of the stack with no layer, for an unknown cause. So the zero of these shifts is unsure by about that much, and those from the blank were mostly more negative than the measured ones. This layer's mean shift is negative from the blank and positive from the stack with no layer, so the calculation doesn't show which way it moves a threshold.", "threshold_shift_of_all_cells_V": {"mean": -0.225, "standard_error": 0.073, "cells": 126, "mean_from_the_stack_with_no_layer": 0.042}, "r2SCAN": {"vacuum_step_hafnia_less_silica_eV": -2.133, "slab_gap_eV": 2.129, "highest_filled_state_shares": {"Si": 0.01, "O": 0.94, "Hf": 0.03, "Ho": 0.01, "U": 0.01}, "lowest_empty_state_shares": {"Si": 0.0, "O": 0.11, "Hf": 0.01, "Ho": 0.0, "U": 0.88}, "threshold_shift_V": -0.269, "largest_force_left_eV_per_angstrom": 0.654, "dopants": {"Ho": {"effective_coordination_number": 5.38, "oxygen_bond_angstrom": 2.243, "share_of_its_oxygens_on_Si": 0.39, "share_of_its_oxygens_on_Hf": 0.5}, "U": {"effective_coordination_number": 4.1, "oxygen_bond_angstrom": 2.001, "share_of_its_oxygens_on_Si": 0.1, "share_of_its_oxygens_on_Hf": 0.4}}, "Si_O_Si_bridges": 43, "oxygens_on_one_Si": 10, "O_O_bonds": 0}, "structure_from_the_learned_potentials": {"cell_angstrom": [10.5, 10.5, 30.0], "elements": "Si O O O O O Si Si Si O O Si O O O O Si O Si O O Si Si O O O Si O O Si O O Si Si O Si O Si O O Si Si Si O O O O O Si O O O O O O O O O Si O O O Si O Si O Si O O O Si O Hf Hf Hf O O O O O O O O O O O O Hf Hf Hf O O Hf Hf Hf O Hf Hf O Hf Hf O O O O O Hf O O O Hf Hf O Hf O O O Hf O Hf O O O O O O O O Hf O O O O O O Hf Hf Hf O Hf O O O O O O Ho O O O Ho Ho Ho Ho O O O O Ho O O O U O O U O", "tags": "11100010111010010101100000010100011110001100100101010010101101101001010122221122211221111112112221212121112211112111221221111222221221212221112211111111111111111111111", "positions_angstrom": [[9.494, 4.716, 11.574], [8.976, 5.066, 10.081], [5.083, 9.812, 10.308], [1.648, 9.165, 5.847], [3.771, 7.743, 5.469], [7.476, 1.032, 6.11], [5.058, 2.289, 14.673], [8.667, 5.42, 8.523], [5.954, 7.27, 13.445], [6.552, 1.977, 14.234], [5.415, 4.004, 11.31], [5.131, 8.196, 6.256], [2.805, 8.101, 14.611], [7.151, 5.95, 8.403], [3.136, 3.356, 7.412], [5.364, 8.244, 12.316], [9.757, 3.975, 6.501], [8.639, 3.876, 12.619], [4.71, 3.02, 7.384], [3.702, 2.051, 11.215], [2.053, 4.442, 9.462], [0.182, 9.459, 6.463], [2.316, 7.725, 6.166], [6.136, 0.165, 8.132], [9.752, 8.157, 6.126], [8.655, 4.036, 7.69], [6.038, 0.501, 6.573], [1.643, 10.398, 13.791], [9.465, 2.635, 5.696], [1.709, 5.035, 10.908], [4.958, 1.707, 6.446], [1.26, 6.576, 5.746], [10.224, 6.617, 6.311], [4.323, 8.737, 11.205], [4.256, 3.546, 13.707], [5.069, 2.562, 10.54], [6.023, 6.36, 17.199], [5.891, 5.716, 7.414], [1.317, 1.88, 8.714], [0.708, 3.971, 7.218], [6.373, 0.124, 9.754], [4.46, 4.605, 12.466], [0.189, 0.71, 8.873], [9.818, 6.382, 7.882], [9.71, 8.505, 11.044], [0.458, 9.828, 8.039], [9.933, 0.17, 5.747], [6.327, 1.516, 10.618], [9.016, 1.282, 6.464], [0.514, 4.073, 11.49], [6.062, 6.858, 6.24], [10.336, 0.434, 10.404], [9.345, 1.273, 8.084], [4.539, 5.926, 8.306], [3.756, 7.597, 10.173], [2.402, 7.455, 7.776], [9.716, 6.161, 12.334], [9.585, 5.311, 5.573], [2.194, 8.921, 13.398], [2.965, 4.924, 11.912], [4.741, 8.423, 7.827], [8.844, 0.226, 12.514], [0.115, 7.389, 11.74], [5.104, 2.772, 8.929], [9.115, 10.04, 11.105], [5.697, 9.625, 5.75], [1.774, 3.389, 8.283], [1.158, 6.563, 10.778], [5.662, 4.224, 6.815], [5.798, 7.678, 15.026], [3.788, 7.325, 8.582], [7.812, 9.97, 10.113], [4.423, 4.524, 24.091], [7.923, 9.776, 24.109], [6.173, 1.859, 22.994], [7.923, 0.744, 22.717], [2.629, 7.366, 20.894], [4.61, 4.61, 18.686], [6.174, 8.482, 24.478], [4.424, 3.271, 22.506], [7.927, 8.525, 22.524], [0.656, 5.186, 17.597], [5.954, 9.83, 20.24], [6.171, 5.671, 24.524], [6.17, 0.425, 24.53], [7.861, 2.246, 18.72], [6.25, 2.076, 20.795], [6.973, 8.063, 16.71], [4.391, 8.546, 20.455], [6.078, 5.971, 19.247], [6.196, 7.326, 20.916], [4.423, 0.743, 22.709], [0.982, 0.301, 15.752], [0.897, 3.544, 20.485], [4.422, 9.778, 24.106], [0.922, 0.745, 22.71], [0.923, 4.525, 24.096], [7.91, 3.558, 20.337], [4.425, 8.523, 22.522], [6.388, 0.78, 18.88], [7.921, 4.523, 24.094], [6.639, 4.864, 15.125], [2.673, 0.428, 24.527], [6.536, 9.944, 17.382], [8.344, 10.339, 19.46], [6.111, 4.571, 20.745], [2.674, 7.114, 23.003], [9.669, 3.232, 24.47], [9.643, 2.165, 20.787], [0.278, 9.064, 15.944], [4.469, 3.301, 20.308], [1.063, 8.615, 20.275], [9.676, 8.484, 24.48], [7.777, 8.72, 20.418], [1.055, 7.539, 18.619], [10.081, 1.338, 16.848], [7.924, 5.999, 22.711], [9.672, 1.862, 22.998], [0.383, 5.46, 14.893], [9.674, 7.115, 23.004], [2.675, 5.672, 24.524], [2.922, 9.78, 20.003], [0.593, 10.402, 19.471], [9.651, 7.767, 20.662], [2.613, 4.542, 20.353], [2.674, 3.232, 24.462], [0.918, 3.272, 22.512], [9.674, 0.427, 24.531], [2.673, 1.861, 22.992], [7.922, 3.272, 22.509], [0.974, 2.446, 18.796], [9.673, 5.672, 24.524], [0.924, 5.996, 22.71], [7.461, 6.932, 13.19], [0.923, 8.522, 22.522], [9.7, 1.224, 18.829], [0.923, 9.778, 24.105], [6.174, 7.114, 23.002], [6.172, 3.23, 24.463], [2.499, 0.961, 18.975], [4.447, 7.334, 18.94], [9.83, 4.74, 20.306], [4.424, 5.997, 22.706], [2.673, 8.484, 24.476], [0.88, 8.021, 12.991], [2.673, 2.061, 20.86], [2.719, 5.962, 18.756], [3.947, 1.172, 14.428], [3.27, 5.935, 16.467], [2.374, 0.394, 17.119], [1.268, 7.193, 15.872], [8.608, 1.994, 13.716], [2.516, 1.783, 13.016], [8.682, 5.735, 14.465], [9.047, 3.699, 15.623], [3.039, 9.285, 12.032], [0.453, 2.088, 14.402], [7.776, 4.96, 18.852], [9.514, 6.299, 18.616], [4.476, 1.678, 18.915], [2.194, 3.334, 16.116], [7.582, 7.636, 18.754], [4.952, 5.2, 15.81], [8.667, 7.102, 16.305], [4.974, 3.108, 16.092], [0.408, 3.615, 16.048], [4.955, 5.916, 13.299]]}, "structure_after_r2SCAN": {"cell_angstrom": [10.5, 10.5, 30.0], "elements": "Si O O O O O Si Si Si O O Si O O O O Si O Si O O Si Si O O O Si O O Si O O Si Si O Si O Si O O Si Si Si O O O O O Si O O O O O O O O O Si O O O Si O Si O Si O O O Si O Hf Hf Hf O O O O O O O O O O O O Hf Hf Hf O O Hf Hf Hf O Hf Hf O Hf Hf O O O O O Hf O O O Hf Hf O Hf O O O Hf O Hf O O O O O O O O Hf O O O O O O Hf Hf Hf O Hf O O O O O O Ho O O O Ho Ho Ho Ho O O O O Ho O O O U O O U O", "tags": "11100010111010010101100000010100011110001100100101010010101101101001010122221122211221111112112221212121112211112111221221111222221221212221112211111111111111111111111", "positions_angstrom": [[9.428, 4.668, 11.589], [8.927, 5.078, 10.105], [5.115, 9.784, 10.264], [1.648, 9.165, 5.847], [3.771, 7.743, 5.469], [7.476, 1.032, 6.11], [4.848, 1.992, 14.399], [8.667, 5.42, 8.523], [5.927, 7.016, 13.189], [6.341, 1.775, 13.928], [5.32, 3.958, 11.328], [5.131, 8.196, 6.256], [2.684, 8.574, 14.771], [7.151, 5.95, 8.403], [3.136, 3.356, 7.412], [5.522, 7.883, 11.912], [9.757, 3.975, 6.501], [8.623, 3.77, 12.637], [4.71, 3.02, 7.384], [3.61, 2.029, 11.086], [2.062, 4.44, 9.446], [0.182, 9.459, 6.463], [2.316, 7.725, 6.166], [6.136, 0.165, 8.132], [9.752, 8.157, 6.126], [8.655, 4.036, 7.69], [6.038, 0.501, 6.573], [1.318, 10.361, 13.29], [9.465, 2.635, 5.696], [1.612, 4.996, 10.862], [4.958, 1.707, 6.446], [1.26, 6.576, 5.746], [10.224, 6.617, 6.311], [4.393, 8.657, 11.11], [4.055, 3.384, 13.624], [5.023, 2.527, 10.516], [5.597, 6.369, 16.685], [5.891, 5.716, 7.414], [1.317, 1.88, 8.714], [0.708, 3.971, 7.218], [6.4, 0.118, 9.751], [4.307, 4.513, 12.449], [0.189, 0.71, 8.873], [9.818, 6.382, 7.882], [9.76, 8.531, 11.276], [0.458, 9.828, 8.039], [9.933, 0.17, 5.747], [6.294, 1.499, 10.625], [9.016, 1.282, 6.464], [0.437, 4.001, 11.419], [6.062, 6.858, 6.24], [10.349, 0.425, 10.414], [9.345, 1.273, 8.084], [4.539, 5.926, 8.306], [3.625, 7.608, 10.138], [2.402, 7.455, 7.776], [9.745, 6.078, 12.423], [9.585, 5.311, 5.573], [2.221, 8.993, 13.299], [2.823, 4.867, 11.91], [4.741, 8.423, 7.827], [8.875, 0.252, 12.588], [0.137, 7.301, 11.802], [5.104, 2.772, 8.929], [9.147, 10.062, 11.176], [5.697, 9.625, 5.75], [1.774, 3.389, 8.283], [1.036, 6.504, 10.693], [5.662, 4.224, 6.815], [5.898, 7.935, 14.516], [3.788, 7.325, 8.582], [7.844, 9.978, 10.174], [3.973, 4.385, 23.534], [7.473, 9.637, 23.552], [5.723, 1.72, 22.438], [7.473, 0.605, 22.16], [2.176, 7.203, 20.324], [4.263, 4.466, 18.063], [5.725, 8.343, 23.922], [3.974, 3.132, 21.95], [7.477, 8.386, 21.967], [0.35, 4.723, 17.907], [5.497, 9.705, 19.692], [5.721, 5.532, 23.967], [5.72, 0.286, 23.974], [7.413, 2.13, 18.179], [5.802, 1.936, 20.27], [6.707, 8.007, 16.291], [3.957, 8.43, 19.92], [5.713, 5.901, 18.746], [5.751, 7.215, 20.401], [3.973, 0.604, 22.152], [0.512, 0.113, 15.228], [0.399, 3.494, 19.834], [3.973, 9.639, 23.549], [0.473, 0.606, 22.153], [0.473, 4.386, 23.54], [7.48, 3.432, 19.814], [3.975, 8.384, 21.966], [5.927, 0.703, 18.368], [7.472, 4.384, 23.538], [6.337, 4.557, 15.098], [2.223, 0.289, 23.97], [6.188, 9.867, 16.924], [7.889, 10.248, 19.013], [5.644, 4.45, 20.188], [2.225, 6.975, 22.447], [9.22, 3.093, 23.913], [9.228, 2.045, 20.186], [-0.233, 8.876, 15.364], [4.015, 3.157, 19.791], [0.626, 8.462, 19.69], [9.226, 8.345, 23.923], [7.322, 8.632, 19.922], [0.689, 7.413, 17.978], [9.472, 1.016, 16.223], [7.474, 5.86, 22.154], [9.222, 1.723, 22.442], [0.233, 5.358, 15.044], [9.225, 6.976, 22.448], [2.225, 5.533, 23.967], [2.463, 9.61, 19.425], [0.124, 10.241, 18.933], [9.236, 7.628, 20.087], [2.267, 4.354, 19.87], [2.224, 3.093, 23.905], [0.468, 3.133, 21.956], [9.224, 0.288, 23.974], [2.223, 1.722, 22.436], [7.473, 3.133, 21.952], [0.466, 2.238, 18.186], [9.223, 5.533, 23.968], [0.475, 5.858, 22.154], [7.31, 6.334, 12.969], [0.474, 8.383, 21.966], [9.207, 1.041, 18.254], [0.473, 9.64, 23.548], [5.724, 6.975, 22.446], [5.722, 3.091, 23.907], [2.033, 0.815, 18.481], [4.045, 7.182, 18.458], [9.25, 4.627, 20.021], [3.974, 5.858, 22.149], [2.223, 8.345, 23.92], [1.162, 7.73, 12.984], [2.167, 1.912, 20.293], [2.329, 5.831, 18.337], [3.72, 0.94, 14.026], [2.98, 5.854, 16.092], [1.846, 0.337, 16.602], [1.134, 7.309, 15.553], [8.42, 1.932, 13.806], [2.279, 1.768, 12.75], [8.504, 5.469, 14.445], [8.962, 3.548, 15.597], [3.244, 9.234, 12.078], [0.456, 2.151, 14.246], [7.366, 4.835, 18.322], [9.106, 6.15, 18.216], [3.998, 1.541, 18.429], [2.177, 3.395, 16.124], [7.174, 7.487, 18.338], [4.598, 4.754, 15.77], [8.382, 6.877, 16.122], [4.786, 2.631, 15.906], [0.354, 3.469, 15.994], [4.741, 5.82, 13.325]]}, "notes_on_the_results": {"known_limit": "Where our DFT code holds a lanthanide's 4f shell in the core, it uses pslibrary's PAW files with an added f projector. That projector was set by agreement with VASP, so a repeat in VASP isn't wholly independent. "}, "run_times": ["melt and quench of 2 cells with the learned potential PET-MAD, 64 runs (167 atoms): 2,405 to 5,706 s each on 4 vCPUs (AMD EPYC, Intel Xeon).", "r²SCAN relaxation in our DFT code, 128 runs (167 atoms): 357 to 2,439 s each on 16 vCPUs (AMD EPYC, Intel Xeon).", "HSE06 single point in our DFT code, 4 runs (167 atoms): 671 to 1,507 s each on 16 vCPUs (AMD EPYC, Intel Xeon)."]}